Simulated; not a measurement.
{"formula": "RhIrSe6", "space_group": "P-1", "property": "band gap", "method": {"name": "HSE06, without phonons or spin–orbit coupling, but for the values that name the coupling", "program": "dft", "known_error": "In our tests on 13 compounds of Ru, Rh or Os without moments, to which it gave under 2.3 eV, HSE06's gap was always wider than the measured one, by 0.35 eV on average."}, "notes": ["HSE06's band edges were sought on its k-mesh, at points where the ground state's bands lie at or near their edges, and where its own levels pointed to a narrower gap. So a place that symmetry doesn't fix is usually taken from those bands, and is only rough.", "The change that spin–orbit coupling makes to the gap is from HSE06 made self-consistent with it.", "Coordinates of k are in the reciprocal axes of the conventional cell."], "caution": "The crystal's structure or ground state is in some doubt; see the notes after the results.", "structure": {"cell": {"a": 5.959, "b": 6.031, "c": 6.073, "alpha": 118.5, "beta": 114.47, "gamma": 93.54}, "sites": [["Rh", "1a", 0, 0, 0], ["Ir", "1e", 0.5, 0.5, 0], ["Se", "2i", 0.1849, 0.6953, 0.1337], ["Se", "2i", 0.2975, 0.4221, 0.5028], ["Se", "2i", 0.3089, 0.0374, 0.8403]], "relaxed_in": "r²SCAN", "starting_structure": "a calculated one from the Alexandria database"}, "values": {"band_gap_eV": 0.44, "gap_type": "indirect", "valence_top_at": "near k = (0.47, −0.37, 0.17)", "conduction_bottom_at": "zone-boundary point k = (0.5, 0.5, −0.5)", "least_direct_gap_eV": 0.6, "least_direct_gap_at": "zone-boundary point k = (0.5, 0.5, −0.5)", "band_gap_with_spin_orbit_eV": 0.46, "least_direct_gap_with_spin_orbit_eV": 0.6}, "ground_state": {"method": "r²SCAN", "program": "dft", "energy_above_hull_meV_per_atom": 67, "band_gap_eV": 0.0, "band_gap_with_spin_orbit_eV": 0.0, "magnetic_order": "none"}, "notes_on_the_results": {"notes": ["The remaining notes are on the crystal's structure and ground state.", "The ground state's bands, in r²SCAN, touch or overlap only slightly, and that functional can close a real gap."]}, "run_times": {"this_property": ["HSE06 single point with band energies, 6 runs (8 atoms): from 16 s (48 k-points, bands at 7 k-points) to 25 s (100 k-points, bands at 7 k-points) on 16 vCPUs (AMD EPYC), summing to 2.0 min.", "HSE06 single point, 3 runs (8 atoms): from 13 s (48 k-points) to 23 s (4×4×4 k-mesh) on 16 vCPUs (AMD EPYC), summing to 57 s.", "HSE06+SOC single point with band energies, 2 runs (8 atoms, 4×4×4 k-mesh): 2.1 min (bands at 1 k-point) and 3.7 min (bands at 7 k-points) on 16 vCPUs (AMD EPYC).", "Together these used 2.3 vCPU-hours."]}}